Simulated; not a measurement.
{"fragment": "I", "formula": "I", "covered_by": "O*, 16 in the cell, or 10.4 a nm²", "face": "NiSi(111)", "about": "Part of a network of reactions for the thermal atomic layer deposition of NiSi on itself. The slab was cut from the crystal at rev-vdW-DF2's lattice (a = 5.156, b = 3.364, c = 5.600 Å), and is 8.2 Å thick, with its lowest 57% of atoms held and Ni and Si outermost. In rev-vdW-DF2 it had the lowest surface energy, by only 1 to 3%, of 39 endings of 9 low-index faces that aren't polar, each in its smallest cell, at chemical potentials midway between those of the film's equilibria with its two neighbouring solids. In rev-vdW-DF2's tests of this slab with Cl, CO and an adatom, a finer k-mesh than the energies' moved an energy of adsorption by up to 0.01 eV (0.8%), a wider cell (where the site was the same) by 0.009 eV (0.7%), and more held layers by 0.03 eV (2.3%), where the percentages are of those energies' mean size.", "method": "Plane-wave PAW DFT in our DFT code. rev-vdW-DF2 made the structures and vibrations, from starts that learned potentials proposed, and r²SCAN+rVV10, optB88-vdW and RPBE are single points on those structures. optB88-vdW is close kin to rev-vdW-DF2, so their agreement shows little. RPBE has no dispersion, so it binds large fragments too weakly, to the slab and to each other. A star marks what is adsorbed. Energies are electronic, with no zero-point energy unless they say so. PET-MAD ran with D3 dispersion. The slab is Ni56Si64, with its lowest 68 atoms held, in a cell of 1.54 nm² by 25 Å, with a dipole correction. Its k-mesh is 2×2 shifted for structures and 3×3 shifted for energies, which are extrapolated from a Gaussian smearing of 0.2 eV. Each energy had a search for lower electronic states. rev-vdW-DF2's also tested for a magnet, and the other methods have spin only where it found one. In a bond or a structure the slab's atoms are marked (s) and the layer's (l), and z is from the slab's highest atom under the layer alone. Atoms count as bonded within 1.22 times the sum of their covalent radii plus 0.1 Å, and hollows of different stacking aren't told apart. Wavenumbers are with the slab held still, so by the reduced mass the stretch of a bond to one of its atoms is too low, by up to about half where that atom is much the lighter. The layer is held still too, so the stretch of a heavy atom's bond to one of its light atoms can be several times too low. The layer's copies are spectators, and whatever the equation names is added to them. Every structure has that same count, which stay whole on the slab but are arranged anew, and its energy is taken against the layer alone, as its own search arranged it, which needn't be the lowest way. What is added can squeeze the spectators into the rest of a small cell, which can cost more than on a wide face at this coverage. Only a metal atom that is added, bare or in a complex, may bond to spectators, and not if one of its ligands is their like. Any other bond to one counts as another species, and so as another step. Whether such a layer would form, or last at a process's temperature, isn't tested here.", "the_layer_alone_in_rev-vdW-DF2": {"copies_by_their_bonds": {"O to 2 Si": 9, "O to 1 Ni and 2 Si": 5, "O to 2 Ni and 1 Si": 2}, "it_rebuilds_the_face": "It moves atoms of the slab by up to about 1.3 Å."}, "known_errors": ["Against 9 binding energies of H, O and small molecules on Ru, Rh and Ir, derived from measurements, the mean absolute error was 0.33 eV (29% of the mean size) in rev-vdW-DF2, 0.49 (43%) in r²SCAN+rVV10, 0.33 (29%) in optB88-vdW and 0.29 (25%) in RPBE. In rev-vdW-DF2, all of them were too strong. RPBE's error is mostly that of NH₃ and two alkanes, which it binds too weakly or not at all. In rev-vdW-DF2, 7 differences between them of over 0.2 eV (0.61 on average) were 25% off, and 100% had the right sign. So rev-vdW-DF2 missed our pass mark (0.2 eV and 25%, with differences under 50% off and 85% right in sign). Trends between faces are barely tested. No measured case had a halogen, a precursor or a large ligand, or was on Mo or a compound.", "That check is of clean faces. Among spectators only two values were checked, water's binding among O on Ru and CO's barrier to burning among O on Rh (with 0.44 of a layer, against the measured 0.5), and the mean absolute error was 0.18 eV (20% of the mean size) in rev-vdW-DF2, 0.33 (37%) in r²SCAN+rVV10, 0.18 (21%) in optB88-vdW and 0.27 (30%) in RPBE. These are too few for a pass.", "A lower arrangement may exist. A fragment that is no step's reactant has seldom had such a start.", "Of 161 random states and tops on covered faces, a search twice as long from another seed found one lower by over 0.1 eV for 29 (18%), by 1.12 eV at most, and only a higher one for 25. It found one for 1 of the 2 that had none.", "In 14 random cases with no spin in the narrower cells, VASP's r²SCAN+rVV10 gave the saddles' heights over their two ends within 0.008 eV of this program's on average (1.0% of their mean size), and 0.04 eV at worst."], "search": "The learned potential PET-MAD relaxed 120 starts, and then 64 changes to the lowest. Some were set aside, as one of the slab's atoms left its site (16 starts). Another learned potential relaxed the lowest again. DFT relaxed 3 of the proposed structures.", "reaction": "I(g) → I*", "its_energy_eV": {"covered": {"r²SCAN+rVV10": -2.53, "optB88-vdW": -2.54, "RPBE": -1.82, "signs": "agree"}, "clean": {"rev-vdW-DF2": -2.8, "r²SCAN+rVV10": -2.91, "optB88-vdW": -2.8, "RPBE": -2.33}}, "rise_from_the_clean_face_eV": {"rev-vdW-DF2": 0.31, "r²SCAN+rVV10": 0.38, "optB88-vdW": 0.26, "RPBE": 0.52, "range": "0.26 eV, 71% of their mean size (0.12 eV without RPBE)", "signs": "agree"}, "in_rev-vdW-DF2": {"bonded": "I to 2 Si", "bonded_on_the_clean_face": "I to 1 Si", "bonds_to_the_slab_Å": {"I1–Si(s)": [2.65, 2.78]}, "bader_charge_e": -0.26, "work_function_eV": {"the_layer_alone": 5.85, "with_it": 5.71}, "wavenumbers_cm-1": "43 72 116", "to_the_nearest_spectators_Å": ["I1–O(l) 3.23", "I1–O(l) 3.47", "I1–O(l) 3.78"], "structure_Å": "I1 0.00 0.00 1.58; Si(s) -1.33 1.13 -0.59; Si(s) 1.85 0.19 -0.31; O(l) 2.96 0.93 0.67; O(l) -3.05 -1.49 0.85; O(l) 1.48 -3.15 0.11"}, "notes": ["Some of the clean face's values are from a cell of another width."], "notes_on_the_results": {"doubts": ["I*, with the layer, moves an atom of the slab by about 1.79 Å, so it doesn't simply lie on the face as that was cut."]}, "run_times": ["a search for a fragment's layers with the learned potential PET-MAD (148 atoms): 8,500 s on 16 vCPUs (Intel Xeon).", "anneals by molecular dynamics, and relaxations with a learned potential, and not DFT (136 atoms): 166 s on one shared H100.", "relaxations with a learned potential, and not DFT, 2 runs (136 to 137 atoms): 2 to 3 s each on one shared H100.", "rev-vdW-DF2 relaxation of a slab in our DFT code, 8 runs (136 to 137 atoms): 142 to 622 s each on 16 vCPUs (AMD EPYC, Intel Xeon).", "rev-vdW-DF2 single point on a slab in our DFT code, with a search for lower electronic states, 5 runs (136 to 137 atoms): 61 to 749 s each on 16 vCPUs (AMD EPYC, Intel Xeon).", "a search for a fragment's poses with the learned potential PET-MAD (121 atoms): 129 s on 16 vCPUs (Intel Xeon).", "a search for a fragment's poses among spectators with the learned potential PET-MAD (137 atoms): 2,231 s on 16 vCPUs (Intel Xeon).", "r²SCAN+rVV10 single point on a slab in our DFT code, with a search for lower electronic states, 3 runs (136 to 137 atoms): 284 to 667 s each on 16 vCPUs (AMD EPYC, Intel Xeon).", "optB88-vdW single point on a slab in our DFT code, with a search for lower electronic states, 3 runs (136 to 137 atoms): 95 to 384 s each on 16 vCPUs (AMD EPYC, Intel Xeon).", "RPBE single point on a slab in our DFT code, with a search for lower electronic states, 3 runs (136 to 137 atoms): 96 to 130 s each on 16 vCPUs (AMD EPYC, Intel Xeon).", "rev-vdW-DF2 force constants of an adsorbate by finite differences in our DFT code (137 atoms): 526 s on 16 vCPUs (Intel Xeon)."]}